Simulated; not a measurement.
{"title": "The resistivity that dilute Cl adds to Zr2Si", "method": "Plane-wave PAW DFT in our DFT code, at 570 eV with a Fermi–Dirac smearing of 0.1 eV. In a small cell of 96 sites, r²SCAN relaxed each defect from one or more shaken starts with no symmetry, and the lowest end was searched for lower electronic and magnetic states in each functional but LAK, which is run without spin, and only where r²SCAN finds no moment. A moment that gains under 0.01 eV is dropped. That form, and up to two within 0.2 eV of it, were then relaxed with their symmetry held in a large cell of 192 sites at the crystal's own lattice, which chose between them. The resistivity is that of a lone defect in the infinite metal, to all orders in the large cell's self-consistent potential (on 3×3×3 k-points), and is averaged over its equivalent sites and orientations. One at.% is one defect for each 100 of the crystal's atoms. Between the sites, a separate search in that small cell began from the host's own relaxed interstitials, with the guest in the place of a neighbouring host atom. Up to five of its lowest new ends were further starts, and were ranked in the large cell too. One is taken if it's lower by about 0.02 eV or more. PBEsol, RPBE and LAK take the same structure, scaled to their own volume of the crystal. It's the cold, dilute limit, with no phonons, clusters or Kondo effect, and with no spin–orbit coupling unless that is named.", "our tests": "In our r²SCAN tests on about ten symmetric defects in six good metals, a denser mesh or a smearing of 0.04 eV changed the resistivity by at most 2%, and a cell of half the size by at most 4% (or 5% for one very weak scatterer). On 28 impurities' places, about twice as many fresh starts of the same kinds found nothing lower by more than about 0.01 eV, but other kinds of start often did. The functionals' spread is no bound on the error. Every guest between the sites also had a separate search, which began with it in a host atom's place. That found a lower form for about one in twelve, all in compounds, and their records give that form or tell of it. About half of all the guests between the sites also had a wider search in VASP, which led to a form lower than ours for about 4% of them, so some of the rest probably have one too. Where H, B, C, N, O, F, P, S, Cl or Ar stands for a host atom, it was also searched from farther off that site. That found a lower form or pair at about one site in five, as their records say. Other guests had that search only in a few roomy hosts. About 600 of the searched sites also had a wider search in VASP, which led to a still lower form or pair at about 4% of them, so some of the rest probably have one too.", "lab check": "This method passed its lab check on elemental metals. The main method differed from the measured residual resistivities of 67 solutes and vacancies, in 12 elemental metals, by 30% on average, where our limit for passing is 35%. The 6 vacancies were off by a factor of 1.6 on average (5 too high), and the 12 solutes in cobalt by a factor of 1.6 on average (11 too low). The worst was a magnetic solute, too low by a factor of 4.9 in r²SCAN, but within a quarter in three other functionals. The main method differed from 6 less certain values, among them Ru's only two, by a factor of 2.3 on average. We found no measurement for Rh, Ir or a compound.", "host": {"formula": "Zr2Si", "structure": "CuAl2 type", "space group": "I4/mcm (140)", "a, b and c in r²SCAN, Å": [6.627, 6.627, 5.302]}, "defects": [{"defect": "Cl between the sites", "the added resistivity in the dilute limit, in µΩ·cm per at.%, as a mean over directions": {"r²SCAN": 46.5, "PBEsol": 44.8, "RPBE": 43.7, "LAK": 46.8}, "the methods' range, as % of their mean": 7, "that resistivity along each axis, in r²SCAN": {"a": 59.3, "c": 20.8}, "that resistivity from the small cell, in r²SCAN": {"relaxed": 46.8}, "the relaxed defect, in r²SCAN": {"nearest atoms' distances from it, Å (and those of their sites in the perfect crystal)": ["2 Zr at 2.32 (1.95)", "1 Zr at 2.35 (1.93)", "2 Zr at 2.60 (2.66)"], "largest move of a host atom, Å": 0.41, "swelling of the crystal at a fixed number of sites, Å³, from the stress": 20.4}, "search": {"starts": 5, "of which ended in this form": 3, "next lowest ends, in r²SCAN": [{"eV higher, in the large cell": 0.07, "nearest atoms": {"Zr": 5}, "shortest distance, Å": 2.3}, {"eV higher, in the large cell": 0.11, "nearest atoms": {"Zr": 4}, "shortest distance, Å": 2.32}]}}, {"defect": "Cl bound to a vacancy on the Zr site", "the added resistivity in the dilute limit, in µΩ·cm per at.%, as a mean over directions": {"r²SCAN": 67.6, "PBEsol": 62.8, "RPBE": 61.7, "LAK": 74.0}, "the methods' range, as % of their mean": 18, "that resistivity along each axis, in r²SCAN": {"a": 86.8, "c": 29.3}, "that resistivity from the small cell, in r²SCAN": {"relaxed": 67.4, "with the host's atoms left on their sites": 62.9}, "the relaxed defect, in r²SCAN": {"nearest atoms' distances from it, Å (and those of their sites in the perfect crystal)": ["1 Zr at 2.50 (2.46)", "2 Zr at 2.58 (2.48)", "1 Zr at 2.84 (2.99)", "2 Si at 2.98 (2.83)"], "largest move of a host atom, Å": 0.16, "distance from the site's middle, Å": 1.06, "swelling of the crystal at a fixed number of sites, Å³, from the stress": 4.5}, "search": {"starts": 2, "of which ended in this form": 2}}, {"defect": "Cl on the Si site", "the added resistivity in the dilute limit, in µΩ·cm per at.%, as a mean over directions": {"r²SCAN": 12.4, "PBEsol": 10.4, "RPBE": 11.6, "LAK": 14.6}, "the methods' range, as % of their mean": 34, "that resistivity along each axis, in r²SCAN": {"a": 14.5, "c": 8.4}, "that resistivity from the small cell, in r²SCAN": {"relaxed": 12.8, "with the host's atoms left on their sites": 12.5}, "the relaxed defect, in r²SCAN": {"nearest atoms' distances from it, Å (and those of their sites in the perfect crystal)": ["8 Zr at 2.83 (2.83)", "2 Si at 2.87 (2.65)"], "largest move of a host atom, Å": 0.22, "swelling of the crystal at a fixed number of sites, Å³, from the stress": -0.5}, "search": {"starts": 2, "of which ended in this form": 2}}], "where it sits": {"about": "Each place's energy over the lowest one's, in eV, with any host atom that it replaces returned to the crystal. Vibrations are left out, and this doesn't say how much dissolves. The energies depend on the host's chemical potentials, and are given at the two outer bounds, where one of its own point defects costs nothing. A compound that forms a second phase first can stop an eV or more short of either. A functional is left out if those defects lack it, or if in it they would form by themselves. A place that is lowest at both bounds is lowest at any composition, and otherwise these don't settle it.", "at the bound that is rich in Zr": {"between the sites": {"r²SCAN": 4.16, "PBEsol": 3.81, "RPBE": 3.79}, "bound to a vacancy on the Zr site": {"r²SCAN": 5.39, "PBEsol": 5.04, "RPBE": 4.74}, "on the Si site": {"r²SCAN": 0.0, "PBEsol": 0.0, "RPBE": 0.0}}, "at the bound that is rich in Si": {"between the sites": {"r²SCAN": 0.77, "PBEsol": 0.61, "RPBE": 0.89}, "bound to a vacancy on the Zr site": {"r²SCAN": 0.0, "PBEsol": 0.0, "RPBE": 0.0}, "on the Si site": {"r²SCAN": 0.61, "PBEsol": 0.47, "RPBE": 0.77}}, "halfway between those": {"between the sites": {"r²SCAN": 2.16, "PBEsol": 1.97, "RPBE": 1.95}, "bound to a vacancy on the Zr site": {"r²SCAN": 2.39, "PBEsol": 2.28, "RPBE": 1.99}, "on the Si site": {"r²SCAN": 0.0, "PBEsol": 0.0, "RPBE": 0.0}}}, "series": ["The resistivity of Cl between the sites in conductors for wiring", "The resistivity of foreign atoms between the sites of Zr2Si", "The resistivity of Cl in place of an atom in conductors for wiring", "The resistivity of foreign atoms on the Zr site of Zr2Si", "The resistivity of foreign atoms on the Si site of Zr2Si"], "structures, in r²SCAN": {"crystal": {"primitive vectors, Å": [[0.0, 0.0, -5.3025], [3.3133, -3.3133, -2.6512], [-3.3133, -3.3133, 2.6512]], "atoms, Å": ["Zr 1.0452 -2.2681 -2.6512", "Zr -1.0452 -2.2681 0", "Zr 1.0452 -4.3585 -5.3025", "Zr -1.0452 -4.3585 -2.6512", "Si 0 0 -1.3256", "Si 0 0 -3.9768"], "supercell, in primitive vectors": [[4, -2, 2], [2, -2, -2], [2, 2, 2]]}, "Cl between the sites": {"place in the crystal, Å": [-0.903, -4.216, 0.0], "nearest atoms, from there": ["Cl 0 0 0", "Zr -0.236 2.312 0", "Zr 2.312 -0.236 0", "Zr -1.658 -1.658 0", "Zr -0.176 -0.176 -2.591", "Zr -0.176 -0.176 2.591", "Si 0.923 -2.522 1.352", "Si 0.923 -2.522 -1.352", "Si -2.522 0.923 1.352", "Si -2.522 0.923 -1.352", "Zr 1.975 1.975 -2.65", "Zr 1.975 1.975 2.65", "Zr -1.357 3.172 2.66", "Zr -1.357 3.172 -2.66", "Zr 3.172 -1.357 -2.66", "Zr 3.172 -1.357 2.66", "Zr 3.177 3.177 0", "Zr -3.483 -1.38 -2.661", "Zr -1.38 -3.483 2.661", "Zr -3.483 -1.38 2.661", "Zr -1.38 -3.483 -2.661", "Si 0.944 4.296 -1.378", "Si 0.944 4.296 1.378", "Si 4.296 0.944 1.378", "Si 4.296 0.944 -1.378", "Zr -3.468 3.192 0", "Zr 3.192 -3.468 0"]}, "Cl bound to a vacancy on the Zr site": {"place in the crystal, Å": [1.045, -2.268, -2.651], "nearest atoms, from there": ["Cl -0.458 -0.458 0.844", "Si -1.058 2.265 -1.311", "Si 2.265 -1.058 -1.311", "Si -1.102 2.412 1.351", "Si 2.412 -1.102 1.351", "Zr -2.117 -2.117 -0.013", "Zr 1.142 1.142 2.564", "Zr 1.196 1.196 -2.624", "Zr 0.004 -2.111 -2.706", "Zr -2.111 0.004 -2.706", "Zr -2.156 0.057 2.711", "Zr 0.057 -2.156 2.711", "Zr 1.211 3.342 -0.001", "Zr 3.342 1.211 -0.001", "Zr -3.333 1.246 -0.022", "Zr 1.246 -3.333 -0.022", "Si -1.039 -4.349 1.318", "Si -4.349 -1.039 1.318", "Si -1.044 -4.348 -1.323", "Si -4.348 -1.044 -1.323", "Si -1.063 2.284 3.973", "Si 2.284 -1.063 3.973", "Si -1.052 2.279 -3.98", "Si 2.279 -1.052 -3.98", "Zr -2.113 4.564 -0.015", "Zr 4.564 -2.113 -0.015"]}, "Cl on the Si site": {"place in the crystal, Å": [0.0, 0.0, -1.326], "nearest atoms, from there": ["Cl 0 0 0", "Zr 1.055 -2.254 -1.357", "Zr -1.055 -2.254 1.357", "Zr 1.055 2.254 1.357", "Zr -1.055 2.254 -1.357", "Zr 2.254 1.055 -1.357", "Zr -2.254 1.055 1.357", "Zr -2.254 -1.055 -1.357", "Zr 2.254 -1.055 1.357", "Si 0 0 -2.872", "Si 0 0 2.872", "Zr -1.036 -4.342 -1.325", "Zr 1.036 4.342 -1.325", "Zr -1.036 4.342 1.325", "Zr 1.036 -4.342 1.325", "Zr -4.342 1.036 -1.325", "Zr -4.342 -1.036 1.325", "Zr 4.342 1.036 1.325", "Zr 4.342 -1.036 -1.325", "Si -3.303 3.303 0", "Si -3.303 -3.303 0", "Si 3.303 -3.303 0", "Si 3.303 3.303 0"]}}, "run_times": ["r²SCAN relaxation of the perfect crystal in our DFT code (6 atoms): 19 s on 8 vCPUs (Intel Xeon).", "r²SCAN relaxations from several starts, without symmetry, in our DFT code, 4 runs (96 to 97 atoms): 1,736 to 5,328 s each on 16 vCPUs (Intel Xeon, Intel Xeon 6975P-C).", "r²SCAN relaxation in our DFT code, 5 runs (192 to 193 atoms): 229 to 968 s each on 16 vCPUs (AMD EPYC, AMD EPYC 9755, Intel Xeon, Intel Xeon 6975P-C).", "r²SCAN search for lower electronic states in our DFT code, 3 runs (96 to 97 atoms): 1,246 to 3,142 s each on 16 vCPUs (AMD EPYC 9755, Intel Xeon).", "PBEsol stresses of the perfect crystal, for its volume, in our DFT code (6 atoms): 87 s on 8 vCPUs (Intel Xeon).", "PBEsol search for lower electronic states in our DFT code, 3 runs (96 to 97 atoms): 614 to 1,072 s each on 16 vCPUs (AMD EPYC 9755, Intel Xeon 6975P-C).", "RPBE stresses of the perfect crystal, for its volume, in our DFT code (6 atoms): 87 s on 8 vCPUs (Intel Xeon).", "RPBE search for lower electronic states in our DFT code, 3 runs (96 to 97 atoms): 460 to 883 s each on 16 vCPUs (AMD EPYC 9755, Intel Xeon, Intel Xeon 6975P-C).", "r²SCAN residual resistivity in our DFT code, 8 runs (96 to 193 atoms): 153 to 1,069 s each on 16 vCPUs (AMD EPYC, AMD EPYC 9755, Intel Xeon, Intel Xeon 6975P-C).", "PBEsol residual resistivity in our DFT code, 2 runs (192 to 193 atoms): 579 to 743 s each on 16 vCPUs (AMD EPYC 9755).", "RPBE residual resistivity in our DFT code, 2 runs (192 to 193 atoms): 515 to 753 s each on 16 vCPUs (AMD EPYC 9755, Intel Xeon 6975P-C).", "LAK stresses of the perfect crystal, for its volume, in our DFT code (6 atoms): 60 s on 8 vCPUs (AMD EPYC).", "LAK residual resistivity in our DFT code, 2 runs (192 to 193 atoms): 642 to 654 s each on 16 vCPUs (AMD EPYC 9755, Intel Xeon 6975P-C).", "r²SCAN single point on the perfect supercell in our DFT code, 2 runs (96 to 192 atoms): 32 to 69 s each on 16 vCPUs (AMD EPYC).", "PBEsol single point on the perfect supercell in our DFT code (192 atoms): 67 s on 16 vCPUs (AMD EPYC).", "RPBE single point on the perfect supercell in our DFT code (192 atoms): 57 s on 16 vCPUs (AMD EPYC).", "r²SCAN stresses of the perfect crystal, for its volume, in our DFT code (6 atoms): 64 s on 8 vCPUs (AMD EPYC).", "PBEsol residual resistivity in our DFT code, in which at least one calculation stopped for want of memory: 437 s on 16 vCPUs (Intel Xeon 6975P-C).", "PBEsol residual resistivity in our DFT code (192 atoms): 24 s on one H100.", "RPBE residual resistivity in our DFT code, in which at least one calculation stopped for want of memory: 424 s on 16 vCPUs (Intel Xeon 6975P-C).", "RPBE residual resistivity in our DFT code (192 atoms): 24 s on one H100.", "LAK residual resistivity in our DFT code, in which at least one calculation stopped for want of memory: 502 s on 16 vCPUs (Intel Xeon 6975P-C).", "LAK residual resistivity in our DFT code (192 atoms): 35 s on one H100."]}